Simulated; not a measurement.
{"formula": "Ag3Zn12Ga", "space_group": "P4/mmm", "property": "relaxed structure and formation energy", "method": {"name": "r²SCAN", "program": "dft", "known_error": "On alloys and other crystals with few anions or none in our tests, it missed measured formation enthalpies by 0.05 eV per atom and volumes by 1.5% on average. Its competing phases and elements may have used any of our builds. Put on one zero, their energies agreed within 0.13 meV per atom in nine of ten, but about one magnetic run in fifty ended in another state."}, "notes": ["A learned potential took the relaxation's first steps, and DFT finished it. No distortion of lower symmetry was looked for, except any that an order of spins or orbitals brings, so the crystal may be unstable against one.", "The hull is built from a list of measured and predicted phases of these elements, in the same method. Most of those were relaxed by a learned potential and then loosely by DFT, which in a few left the potential's cell as it was.", "In our tests the cohesive energies of 22 transition metals missed by 0.4 eV per atom on average, and a compound carries its elements' errors in proportion.", "The states at the Fermi level are averaged over about 0.1 eV.", "A label such as Ag1 counts that element's sites, in the structure's order.", "The formation energy is relative to fcc Ag, hcp Zn and α-Ga.", "Our list of phases has no other structure of this formula, so none was compared."], "values": {"formation_energy_eV_per_atom": 0.027, "energy_above_hull_meV_per_atom": 60, "cohesive_energy_eV_per_atom": 1.79, "band_gap_eV": 0.0, "states_at_fermi_level_per_eV_per_atom": 0.3, "unenhanced_sommerfeld_coefficient_mJ_per_K2_per_mol_of_atoms": 0.72, "density_g_per_cm3": 8.19, "volume_Å3_per_atom": 14.92, "magnetic_order": "none", "dimensions_of_bonding": 3, "is_polar": false, "nearest_neighbours_Å": {"Ag–Zn": 2.75, "Zn–Ga": 2.75, "Zn–Zn": 2.75}, "neighbours": {"Ag1 and Ag2": "12 Zn at 2.75 to 2.78 Å [cuboctahedron]", "Zn1, Zn3 and Zn4": "4 Ag at 2.75 to 2.77 Å and 8 Zn at 2.75 to 2.80 Å [cuboctahedron]", "Zn2": "4 Ga at 2.75 Å and 8 Zn at 2.77 Å [cuboctahedron]", "Zn5": "8 Zn (4 at 2.75, 2 at 2.77 and 2 at 2.80 Å), 2 Ga at 2.77 Å and 2 Ag at 2.78 Å [cuboctahedron]", "Ga": "12 Zn (4 at 2.75 and 8 at 2.77 Å) [cuboctahedron]"}, "shortest_distances_of_other_pairs_Å": {"Ag–Ag": 3.89, "Ga–Ga": 3.89, "Ag–Ga": 3.96}, "lowest_mixture_of_other_formulas": [{"formula": "AgZn5", "space_group": "P-62m", "share_of_atoms": 0.75, "formation_energy_eV_per_atom": -0.032, "structure_is_from": "OQMD"}, {"formula": "AgZn2", "space_group": "Fd-3m", "share_of_atoms": 0.188, "formation_energy_eV_per_atom": -0.048, "structure_is_by_analogy": true}, {"formula": "Ga", "share_of_atoms": 0.062}], "energy_above_that_mixture_meV_per_atom": 60}, "structure": {"cell": {"a": 3.889, "c": 15.785}, "sites": [["Ag", "1a", 0, 0, 0], ["Ag", "2g", 0, 0, 0.2491], ["Zn", "1c", 0.5, 0.5, 0], ["Zn", "1d", 0.5, 0.5, 0.5], ["Zn", "2h", 0.5, 0.5, 0.2478], ["Zn", "4i", 0, 0.5, 0.1241], ["Zn", "4i", 0, 0.5, 0.3752], ["Ga", "1b", 0, 0, 0.5]], "relaxed_in": "r²SCAN", "before_relaxation": {"source": "a calculated one from the Alexandria database", "space_group": "P4/mmm", "cell": {"a": 3.94, "c": 16.154}, "sites": [["Ag", "1a", 0, 0, 0], ["Ag", "2g", 0, 0, 0.2492], ["Zn", "1c", 0.5, 0.5, 0], ["Zn", "1d", 0.5, 0.5, 0.5], ["Zn", "2h", 0.5, 0.5, 0.2481], ["Zn", "4i", 0, 0.5, 0.1247], ["Zn", "4i", 0, 0.5, 0.3743], ["Ga", "1b", 0, 0, 0.5]]}}, "notes_on_the_results": {"notes": ["No lower state came from starting with parallel spins."]}, "run_times": {"relaxation_and_ground_state": ["The learned potential PET-MAD, first guess at the structure, which DFT may not use (16 atoms): 12 s on 4 vCPUs (AMD EPYC).", "r²SCAN single point, 2 runs (16 atoms): 9 s (32 k-points, spin-polarised) and 20 s (243 k-points, light settings) on 4 vCPUs.", "r²SCAN single point, 3 runs (16 atoms): from 7 s (243 k-points, spin-polarised, light settings) to 19 s (864 k-points) on 16 vCPUs, summing to 44 s.", "r²SCAN relaxation, 2 runs (16 atoms, 7 steps): 37 s (196 k-points) and 81 s (864 k-points) on 16 vCPUs (Intel Xeon).", "r²SCAN single point with band energies (16 atoms, 196 k-points, bands at 111 k-points): 30 s on 16 vCPUs (Intel Xeon).", "Together these used 54 vCPU-minutes."]}}